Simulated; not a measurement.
{"formula": "Ta3Mo13", "space_group": "Amm2", "property": "electric field gradients and quadrupole couplings", "method": {"name": "r²SCAN", "program": "dft", "known_error": "In our tests on 74 crystals, 83 quadrupole couplings of various elements lay typically 10% from the measured ones, and within 25% four times in five, though small ones can be far off."}, "notes": ["Spin–orbit coupling is left out, which can move the gradients at and beside Ta. In our tests it moved some heavy elements' by next to nothing, and Bi's in Bi₂Se₃ by over half."], "caution": "Some of these results are doubtful; see the notes after them.", "values": {"sites": null}, "structure": {"cell": {"a": 8.983, "b": 6.353, "c": 8.983}, "sites": [["Ta", "2a", 0, 0, 0], ["Ta", "4c", 0.2506, 0, 0.2479], ["Mo", "2a", 0, 0, 0.4973], ["Mo", "2b", 0.5, 0, 0.4974], ["Mo", "2b", 0.5, 0, 0.9997], ["Mo", "4c", 0.2508, 0, 0.7492], ["Mo", "4d", 0, 0.2471, 0.7486], ["Mo", "4e", 0.5, 0.2471, 0.7486], ["Mo", "8f", 0.2528, 0.2486, 0.4986]], "relaxed_in": "r²SCAN", "starting_structure": "a calculated one from the Alexandria database"}, "ground_state": {"method": "r²SCAN", "program": "dft", "energy_above_hull_meV_per_atom": 10, "magnetic_order": "none"}, "notes_on_the_results": {"notes": ["The gradients are for atoms at rest. Vzz is the tensor's principal value of largest size, in 10²¹ V/m², and η its asymmetry. C_Q is the size of eQVzz/h, for ⁹⁵Mo, which has spin 5/2 and Q = −22 mb (Stone, IAEA, INDC(NDS)-0833, 2021). A site's number counts its element's sites in the structure's order. None is given as a value, since a gradient at Mo didn't settle.", "At Mo1, Vzz = −0.93 along b and η = 0.14, so ⁹⁵Mo has C_Q = 0.493 MHz and its highest NQR line at 0.147 MHz. A coarser mesh of k-points changes it by 7%.", "At Mo2, Vzz = +0.72 along b and η = 0.17, so ⁹⁵Mo has C_Q = 0.380 MHz and its highest NQR line at 0.113 MHz. A coarser mesh of k-points changes it by 14%.", "At Mo3, Vzz = +0.91 along b and η = 0.20, so ⁹⁵Mo has C_Q = 0.482 MHz and its highest NQR line at 0.143 MHz. A coarser mesh of k-points changes it by 10%.", "At Mo4, Vzz = −1.56 along b and η = 0.87, so ⁹⁵Mo has C_Q = 0.830 MHz and its highest NQR line at 0.224 MHz.", "The gradient at Mo5 didn't settle, since its Vzz of about −0.55 changes by 0.16 on a coarser mesh of k-points.", "The gradient at Mo6 didn't settle, since its Vzz of about +0.40 changes by 0.10 on a coarser mesh of k-points.", "At Mo7, Vzz = +0.46 at 56° to its shortest bond (to Mo) and η = 0.56, so ⁹⁵Mo has C_Q = 0.247 MHz and its highest NQR line at 0.070 MHz. A coarser mesh of k-points changes it by 24%.", "By Löwdin's projections, Mo1's d orbitals hold 5.20 electrons, and dxy + dx²−y² − (dxz + dyz)/2 − dz² is 0.00, with z along the axis of Vzz; Mo3's d orbitals hold 5.22 electrons, and dxy + dx²−y² − (dxz + dyz)/2 − dz² is 0.00, with z along the axis of Vzz; Mo4's d orbitals hold 5.21 electrons, and dxy + dx²−y² − (dxz + dyz)/2 − dz² is 0.00, with z along the axis of Vzz. These counts move charge from anions to cations, so they compare only between sites with like neighbours, and to about 0.03 electron. A positive imbalance makes Vzz more positive, but uneven p orbitals, which aren't counted, often outweigh it.", "Vzz at other sites: Ta1 +2.05, Ta2 −2.02.", "At another element's site that isn't called unsure, a coarser mesh of k-points may change the gradient by up to a quarter, or by 0.04 × 10²¹ V/m² where it is small."]}, "run_times": {"this_property": ["r²SCAN single point with electric field gradients, 2 runs (16 atoms): 21 s (360 k-points) and 56 s (768 k-points) on 16 vCPUs.", "r²SCAN single point (16 atoms, 360 k-points): 27 s on 16 vCPUs (AMD EPYC).", "Together these used 28 vCPU-minutes."]}}